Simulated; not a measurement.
{"formula": "C16H20N6O8Zn", "space_group": "P-1", "property": "orbital make-up of the electronic states", "method": {"name": "r²SCAN+rVV10, with Löwdin's projections of the states", "program": "our DFT code", "known_error": "In our tests on 61 crystals, our DFT code and VASP agreed within 0.05 eV on a centre and 1 point on a share nine times in ten, but another choice of orbitals often changes a share by 10 to 60% of itself, and typically moves a centre by 0.1 eV, or by 0.3 for an early metal's d and 0.7 for a metal's p."}, "notes": ["Our DFT code projects the states on free atoms' orbitals, made orthogonal by Löwdin's method, and our own script averages over energy, so counts and shares are approximate.", "A shell's centre is the mean energy of the middle 80% of its filled states, over all its element's atoms, and its marks are the means around their 10% and 90% points. Its count includes its share of the bonds, so a formally empty shell has one too.", "In our tests against measurement (in arXiv:1505.05245 and arXiv:2007.11150), r²SCAN put the d states of Zn and Cd 1.6 to 3.2 eV too high.", "Energies are from the valence-band top, and states are counted down to −12 eV, or −17 for Zn 3d. A shell may have gaps between its marks, so its centre is a mean and needn't be a level. Weight in a distant band can pull a mark far out, and the centre too.", "The shares of the highest filled and the lowest empty state are means over any states that are degenerate with them. Those within 0.3 eV can differ, since a flatter band nearby can outweigh that state.", "The rest of the states lies in shells that aren't named, such as most elements' outer s, or in no orbital, as between the atoms. Most metals' empty p shells aren't projected on, so their neighbours' counts and shares take in part of that weight.", "The remaining notes are on the crystal's structure and ground state.", "In a crystal of molecules, the gap in r²SCAN+rVV10 was typically 35 to 45% narrower than by G₀W₀ in our tests."], "caution": "Some of these results are doubtful; see the notes after them.", "values": {"filled_shells": {"Zn 3d": {"electrons_per_atom": 10.0, "centre_eV": -4.63, "lower_mark_eV": -5.9, "upper_mark_eV": -2.7}, "C 2p": {"electrons_per_atom": 2.5, "centre_eV": -5.48, "lower_mark_eV": -9.4, "upper_mark_eV": -1.9}, "O 2p": {"electrons_per_atom": 4.9, "centre_eV": -4.14, "lower_mark_eV": -8.1, "upper_mark_eV": -1.2}, "N 2p": {"electrons_per_atom": 3.5, "centre_eV": -4.99, "lower_mark_eV": -10.2, "upper_mark_eV": -0.8}, "H 1s": {"electrons_per_atom": 0.5, "centre_eV": -6.39, "lower_mark_eV": -9.9, "upper_mark_eV": -3.7}}, "shares_within_0.3_eV_of_the_valence_band_top_percent": {"N 2p": 42, "O 2p": 41, "C 2p": 15, "the rest": 2}, "shares_within_0.3_eV_of_the_conduction_band_bottom_percent": {"C 2p": 64, "N 2p": 25, "O 2p": 4, "H 1s": 2, "the rest": 4}, "shares_of_the_highest_filled_state_percent": {"O 2p": 42, "N 2p": 39, "C 2p": 17, "the rest": 1}, "shares_of_the_lowest_empty_state_percent": {"C 2p": 61, "N 2p": 28, "O 2p": 4, "H 1s": 2, "the rest": 5}}, "structure": {"cell": {"a": 7.399, "b": 7.495, "c": 8.619, "alpha": 84.87, "beta": 72.45, "gamma": 69.47}, "sites": [["Zn", "1a", 0, 0, 0], ["C", "2i", 0.0621, 0.2422, 0.4399], ["C", "2i", 0.1059, 0.6549, 0.4416], ["C", "2i", 0.1376, 0.7126, 0.2788], ["C", "2i", 0.15, 0.0225, 0.6475], ["C", "2i", 0.1942, 0.0753, 0.4847], ["C", "2i", 0.2753, 0.8411, 0.6953], ["C", "2i", 0.3144, 0.5955, 0.1508], ["C", "2i", 0.3702, 0.9512, 0.3691], ["O", "2i", 0.1762, 0.4509, 0.7978], ["O", "2i", 0.224, 0.7886, 0.8442], ["O", "2i", 0.2189, 0.1317, 0.0017], ["O", "2i", 0.4244, 0.9881, 0.22], ["N", "2i", 0.0106, 0.872, 0.2358], ["N", "2i", 0.4339, 0.7295, 0.5872], ["N", "2i", 0.4743, 0.7902, 0.4305], ["H", "2i", 0.0898, 0.2884, 0.3147], ["H", "2i", 0.1651, 0.3725, 0.894], ["H", "2i", 0.1959, 0.5647, 0.8277], ["H", "2i", 0.217, 0.5285, 0.4705], ["H", "2i", 0.2701, 0.0935, 0.0972], ["H", "2i", 0.2653, 0.5114, 0.0849], ["H", "2i", 0.3793, 0.6852, 0.0616], ["H", "2i", 0.3447, 0.0865, 0.9105], ["H", "2i", 0.4013, 0.3046, 0.6494], ["H", "2i", 0.4267, 0.4968, 0.2041]], "relaxed_in": "r²SCAN+rVV10", "starting_structure": "a measured one from the Crystallography Open Database"}, "ground_state": {"method": "r²SCAN+rVV10", "program": "our DFT code", "energy_above_hull_meV_per_atom": 169, "magnetic_order": "none"}, "notes_on_the_results": {"notes": ["What a shell has below the lowest energy that is counted, as in the 2s bands of N, O and F, is left out, so its count can be short. That limit may run through a band here, so the marks and centres of N 2p may depend on it.", "The remaining notes are on the crystal's structure and ground state.", "Its volume ends 7% smaller than in the measured structure from which it began. The calculation leaves out thermal and zero-point expansion."]}, "run_times": {"this_property": ["Our DFT code, r²SCAN+rVV10 single point with density of states (51 atoms, 48 k-points, 504-point k-mesh for the density of states): 82 s on 16 vCPUs (AMD EPYC)."]}}